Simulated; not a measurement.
{"formula": "Ra2SrSe3", "space_group": "P-3m1", "property": "relaxed structure and formation energy", "method": {"name": "r²SCAN+rVV10", "program": "dft", "known_error": "On compounds with a large volume per atom in our tests, it missed measured formation enthalpies by 0.06 eV per atom and volumes by 1.7% on average."}, "notes": ["A learned potential took the relaxation's first steps, and DFT finished it. No distortion of lower symmetry was looked for, except any that an order of spins or orbitals brings, so the crystal may be unstable against one.", "The values with spin–orbit coupling rest on a further run, with no atom moved. All the others leave it out.", "The hull is built from a list of measured and predicted phases of these elements, in the same method. Most of those were relaxed by a learned potential and then loosely by DFT, which in a few left the potential's cell as it was.", "A label such as Se1 counts that element's sites, in the structure's order.", "The formation energy is relative to bcc Ra, fcc Sr (ferromagnetic in r²SCAN+rVV10, unlike the real metal; the moments lower that metal by about 8 meV per Sr atom) and trigonal Se.", "Our list of phases has no other structure of this formula, so none was compared.", "Nearly all the compounds of Ra from which the hull is built are copies of like elements' compounds, so a missing competing phase is likelier than usual.", "Radium has no stable isotope, so this crystal is radioactive.", "The gap in r²SCAN+rVV10 is typically 20 to 30% too narrow, by our tests.", "With spin–orbit coupling a gap in r²SCAN+rVV10 is usually too narrow, so it needn't be nearer the real one than the gap without."], "values": {"formation_energy_eV_per_atom": -2.275, "energy_above_hull_meV_per_atom": 22, "cohesive_energy_eV_per_atom": 4.51, "band_gap_eV": 2.47, "gap_is_direct": false, "least_direct_gap_eV": 2.7, "density_g_per_cm3": 5.93, "volume_Å3_per_atom": 36.24, "magnetic_order": "none", "formation_energy_with_spin_orbit_eV_per_atom": -2.276, "band_gap_with_spin_orbit_eV": 2.33, "least_direct_gap_with_spin_orbit_eV": 2.5, "dimensions_of_bonding": 3, "is_polar": false, "nearest_neighbours_Å": {"Sr–Se": 3.19, "Ra–Se": 3.37}, "neighbours": {"Ra": "6 Se at 3.37 Å [RaSe₆ octahedron]", "Sr": "6 Se at 3.19 Å [SrSe₆ octahedron, angles 86 to 94°]", "Se1": "6 Ra at 3.37 Å", "Se2": "3 Sr at 3.19 Å and 3 Ra at 3.37 Å"}, "lowest_mixture_of_other_formulas": [{"formula": "RaSe", "space_group": "Fm-3m", "share_of_atoms": 0.667, "formation_energy_eV_per_atom": -2.251, "structure_is_by_analogy": true}, {"formula": "SrSe", "space_group": "Fm-3m", "share_of_atoms": 0.333, "formation_energy_eV_per_atom": -2.388, "structure_is_from": "the Materials Project"}], "energy_above_that_mixture_meV_per_atom": 22}, "structure": {"cell": {"a": 4.67, "c": 11.512}, "sites": [["Ra", "2d", "1/3", "2/3", 0.3243], ["Sr", "1a", 0, 0, 0], ["Se", "1b", 0, 0, 0.5], ["Se", "2d", "1/3", "2/3", 0.8514]], "relaxed_in": "r²SCAN+rVV10", "before_relaxation": {"source": "a guess, made by putting other elements into another crystal's structure, with its cell estimated from like compounds, by learned potentials and a fit to DFT's volumes", "space_group": "P-3m1", "cell": {"a": 4.701, "c": 11.523}, "sites": [["Ra", "2d", "1/3", "2/3", 0.323], ["Sr", "1a", 0, 0, 0], ["Se", "1b", 0, 0, 0.5], ["Se", "2d", "1/3", "2/3", 0.8552]]}}, "notes_on_the_results": {"notes": ["Through its 6 Se, Ra shares edges with 9 Ra and 3 Sr, and corners with 3 Ra (Ra–Se–Ra 180°) and 3 Sr. Through its 6 Se, Sr shares edges with 6 Ra and 6 Sr, and corners with 6 Ra.", "The relaxed crystal is itself among the listed phases, one built by analogy with a form of Ba₂SrSe₃.", "No moments survive from a start with parallel spins.", "The band gap is indirect, from Γ to M. The least direct gap lies at M."]}, "run_times": {"relaxation_and_ground_state": ["The learned potential PET-MAD, first guess at the structure, which DFT may not use (6 atoms): 10 s on 4 vCPUs (AMD EPYC).", "r²SCAN+rVV10 single point, 2 runs (6 atoms): 21 s (36 k-points) and 43 s (50 k-points, spin-polarised) on 4 vCPUs (Intel Xeon).", "r²SCAN+rVV10 relaxation (6 atoms, 50 k-points, 8 steps): 2.2 min on 4 vCPUs (Intel Xeon).", "r²SCAN+rVV10 relaxation (6 atoms, 243 k-points, 3 steps): 20 s on 16 vCPUs (Intel Xeon).", "r²SCAN+rVV10 single point with band energies, 2 runs (6 atoms, 50 k-points): 18 s (bands at 20 k-points) and 34 s (bands at 52 k-points) on 4 vCPUs (Intel Xeon).", "r²SCAN+rVV10+SOC single point with band energies (6 atoms, 36 k-points, bands at 10 k-points): 64 s on 4 vCPUs (Intel Xeon).", "r²SCAN+rVV10+SOC single point with band energies (6 atoms, 36 k-points, with a search for the band edges over many further k-points): 2.4 min on 16 vCPUs (Intel Xeon).", "Together these used 65 vCPU-minutes."]}}